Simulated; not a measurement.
{"formula": "MnNiCuIn", "space_group": "F-43m", "property": "magnetocrystalline anisotropy and orbital moments", "method": {"name": "r²SCAN with spin–orbit coupling, by second variation with a local stand-in for r²SCAN's exchange–correlation kernel in the spins' response", "program": "dft", "known_error": "We haven't tested its orbital moments against measurements."}, "notes": ["Orbital moments are means over a site's atoms, within atomic spheres, in second variation, and positive where parallel to the atom's spin.", "The finest k-mesh has 729 points, with 44 empty bands and a smearing of 0.1 eV.", "The remaining notes are on the crystal's structure and ground state.", "r²SCAN can give a metal moments that are too large, or that the real one lacks, and can choose the wrong order."], "structure": {"cell": {"a": 6.093}, "sites": [["Mn", "4a", 0, 0, 0], ["Ni", "4c", 0.25, 0.25, 0.25], ["Cu", "4d", 0.75, 0.75, 0.75], ["In", "4b", 0.5, 0.5, 0.5]], "relaxed_in": "r²SCAN", "starting_structure": "a calculated one from the Open Quantum Materials Database"}, "values": {"anisotropy_constant_MJ_per_m3": null, "spin_magnetisation_T": 0.89, "orbital_moments_μB": {"spins along a": {"Mn": 0.009, "Ni": 0.023, "Cu": 0.004}}}, "ground_state": {"method": "r²SCAN", "program": "dft", "energy_above_hull_meV_per_atom": 55, "magnetic_order": "ferromagnetic"}, "notes_on_the_results": {"notes": ["Spin–orbit coupling is added to the collinear state by second variation. In r²SCAN the spin moments within atomic spheres are Mn 3.92, Ni 0.34, Cu 0.05, In −0.03 μB.", "The crystal and its order are cubic, so to second order in the coupling no direction is favoured. The fourth-order constant that is left isn't calculated. In a metal it is usually some hundredths of a MJ/m³, but can be much more where an atom has a large orbital moment."]}, "run_times": {"this_property": ["r²SCAN single point with force-theorem magnetic anisotropy (4 atoms, 9×9×9 k-mesh, spin-polarised): 35 s on 4 vCPUs (AMD EPYC)."]}}